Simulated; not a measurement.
{"formula": "Co4Ge5", "space_group": "P-4c2", "property": "orbital make-up of the electronic states", "method": {"name": "r²SCAN, with Löwdin's projections of the states", "program": "our DFT code", "known_error": "In our tests on 61 crystals, our DFT code and VASP agreed within 0.05 eV on a centre and 1 point on a share nine times in ten, but another choice of orbitals often changes a share by 10 to 60% of itself, and typically moves a centre by 0.1 eV, or by 0.3 for an early metal's d and 0.7 for a metal's p."}, "notes": ["Our DFT code projects the states on free atoms' orbitals, made orthogonal by Löwdin's method, and our own script averages over energy, so counts and shares are approximate.", "A shell's centre is the mean energy of the middle 80% of its filled states, over all its element's atoms, and its marks are the means around their 10% and 90% points. Its count includes its share of the bonds, so a formally empty shell has one too.", "Energies are from the Fermi level, and states are counted down to −12 eV, or −17 for Ge 4s and Ge 4p. A shell may have gaps between its marks, so its centre is a mean and needn't be a level. Weight in a distant band can pull a mark far out, and the centre too.", "Densities of states are of both spins, and are converged to about 5%, except beside narrow peaks and in dips. Those at the Fermi level are averaged over about 0.1 eV, so beside a steep edge they take in its tail.", "The rest of the states lies in shells that aren't named, such as most elements' outer s, or in no orbital, as between the atoms. Most metals' empty p shells aren't projected on, so their neighbours' counts and shares take in part of that weight.", "The remaining notes are on the crystal's structure and ground state.", "r²SCAN puts the magnetic metals Cr, Fe and Co too low in energy beside many of their compounds, so one that has been made can seem unstable, most of all where that element is among its competing phases."], "caution": "The crystal's structure or ground state is in some doubt; see the notes after the results.", "values": {"filled_shells": {"Co 3d": {"electrons_per_atom": 8.0, "centre_eV": -2.07, "lower_mark_eV": -4.0, "upper_mark_eV": -1.0}, "Ge 4s": {"electrons_per_atom": 1.5, "centre_eV": -8.9, "lower_mark_eV": -11.7, "upper_mark_eV": -4.1}, "Ge 4p": {"electrons_per_atom": 2.7, "centre_eV": -3.94, "lower_mark_eV": -8.6, "upper_mark_eV": -1.3}}, "states_at_the_fermi_level_per_eV_per_atom": 0.065, "mean_states_per_eV_per_atom_in_ranges_from_the_fermi_level": {"−1.5 to 0 eV": 0.89, "−0.3 to 0 eV": 0.051, "0 to 0.3 eV": 0.32, "0 to 1.5 eV": 0.48}, "shares_at_the_fermi_level_percent": {"Co 3d": 71, "Ge 4p": 22, "Ge 4s": 4, "the rest": 3}, "states_at_the_fermi_level_per_eV_per_atom_of_its_element": {"Co 3d": 0.1, "Ge 4s": 0.005, "Ge 4p": 0.026}}, "structure": {"cell": {"a": 5.311, "c": 17.513}, "sites": [["Co", "2a", 0, 0, 0.25], ["Co", "2c", 0, 0, 0], ["Co", "4h", 0.5, 0.5, 0.1373], ["Co", "4i", 0, 0.5, 0.0548], ["Co", "4i", 0, 0.5, 0.3243], ["Ge", "4e", 0.3182, 0.3182, 0.25], ["Ge", "8j", 0.1468, 0.2287, 0.6451], ["Ge", "8j", 0.2025, 0.3398, 0.4447]], "relaxed_in": "r²SCAN", "starting_structure": "a guess, made by putting other elements into another crystal's structure, and relaxing or resizing it with learned potentials"}, "ground_state": {"method": "r²SCAN", "program": "our DFT code", "energy_above_hull_meV_per_atom": 73, "magnetic_order": "ferrimagnetic", "kind_of_order_is_decided_in_this_method": false}, "notes_on_the_results": {"notes": ["Within 1.5 eV of the Fermi level the density of states, per eV and atom and averaged over about 0.1 eV, is highest (1.78) at −1.15 eV. Within 1.5 eV of the Fermi level it is lowest (0.050) at −0.05 eV.", "The remaining notes are on the crystal's structure and ground state.", "DFT often gives a metal weak moments that the real one lacks, so this one's may not be real."]}, "run_times": {"this_property": ["Our DFT code, r²SCAN single point with density of states (36 atoms, 147 k-points, 676-point k-mesh for the density of states, spin-polarised): 12 min on 16 vCPUs (AMD EPYC)."]}}